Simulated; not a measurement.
{"formula": "Rb5Te2I2", "space_group": "Cmce", "property": "relaxed structure and formation energy", "method": {"name": "r²SCAN+rVV10", "program": "dft"}, "notes": ["A learned potential took the relaxation's first steps, and DFT finished it. No distortion of lower symmetry was looked for, except any that an order of spins or orbitals brings, so the crystal may be unstable against one.", "The values with spin–orbit coupling rest on a further run, with no atom moved and the spins started along c. All the others leave it out.", "The hull is built from a list of measured and predicted phases of these elements, in the same method. Most of those were relaxed by a learned potential and then loosely by DFT, which in a few left the potential's cell as it was.", "A label such as Rb1 counts that element's sites, in the structure's order.", "The formation energy is relative to bcc Rb, trigonal Te and solid I₂.", "Our list of phases has no other structure of this formula, so none was compared.", "Where the moments lie on non-metals, the gap in r²SCAN+rVV10 can be far narrower than a hybrid functional's.", "r²SCAN+rVV10 can choose the wrong magnetic order, or give one to a crystal that really has none."], "caution": "Some of these results are doubtful; see the notes after them.", "structure": {"cell": {"a": 18.146, "b": 9.437, "c": 9.458}, "sites": [["Rb", "4a", 0, 0, 0], ["Rb", "16g", 0.1327, 0.1652, 0.3363], ["Te", "8f", 0, 0.1291, 0.6294], ["I", "8d", 0.2041, 0, 0]], "relaxed_in": "r²SCAN+rVV10", "before_relaxation": {"source": "a calculated one from the Alexandria database", "space_group": "Cmce", "cell": {"a": 18.577, "b": 9.631, "c": 9.647}, "sites": [["Rb", "4a", 0, 0, 0], ["Rb", "16g", 0.1313, 0.1639, 0.3381], ["Te", "8f", 0, 0.1287, 0.629], ["I", "8d", 0.2033, 0, 0]]}}, "values": {"formation_energy_eV_per_atom": -1.367, "energy_above_hull_meV_per_atom": 31, "cohesive_energy_eV_per_atom": 2.71, "band_gap_eV": 0.78, "gap_is_direct": false, "least_direct_gap_eV": 1.4, "density_g_per_cm3": 3.84, "volume_Å3_per_atom": 44.99, "magnetic_order": "ferromagnetic", "kind_of_order_is_decided_in_this_method": false, "net_moment_μB_per_formula_unit": 1.0, "formation_energy_with_spin_orbit_eV_per_atom": -1.36, "band_gap_with_spin_orbit_eV": 0.74, "dimensions_of_bonding": 3, "is_polar": false, "nearest_neighbours_Å": {"Te–Te": 3.45, "Rb–Te": 3.66, "Rb–I": 3.69}, "neighbours": {"Rb1": "2 I at 3.70 Å and 4 Te at 3.71 Å [RbI₂Te₄ octahedron]", "Rb2": "3 Te (1 at 3.66 and 2 at 3.69 Å) and 3 I (1 at 3.69, 1 at 3.75 and 1 at 3.77 Å)", "Te": "1 Te at 3.45 Å and 8 Rb (2 at 3.66, 4 at 3.69 and 2 at 3.71 Å)", "I": "7 Rb at 3.69 to 3.77 Å"}, "lowest_mixture_of_other_formulas": [{"formula": "RbI", "space_group": "Fm-3m", "share_of_atoms": 0.444, "formation_energy_eV_per_atom": -1.71, "structure_is_from": "the Materials Project"}, {"formula": "Rb5Te3", "space_group": "I4/m", "share_of_atoms": 0.444, "formation_energy_eV_per_atom": -1.175, "structure_is_by_analogy": true}, {"formula": "Rb2Te2", "space_group": "Pbam", "share_of_atoms": 0.111, "formation_energy_eV_per_atom": -1.033, "structure_is_from": "the Materials Project"}], "energy_above_that_mixture_meV_per_atom": 31}, "notes_on_the_results": {"notes": ["The magnetic order is undecided, since the lowest states are too close to rank with confidence.", "The band gap runs from the top of the valence bands at Γ in the majority spin to the bottom of the conduction bands at a point near k = (0, 0.19, 0.36) in the other. At their nearest, the two edges' k-points lie 0.27 Å⁻¹ apart. The least direct gap within one spin lies at a point near k = (0, 0.33, 0.33). Here k is in the reciprocal axes of the conventional cell."], "on_the_method": {"known_error": "On compounds with a large volume per atom in our tests, it missed measured formation enthalpies by 0.06 eV per atom and volumes by 1.7% on average. Its competing phases and elements may have used any of our builds. Put on one zero, their energies agreed within 0.13 meV per atom in nine of ten, but about one magnetic run in fifty ended in another state."}}, "run_times": {"relaxation_and_ground_state": ["The learned potential PET-MAD, first guess at the structure, which DFT may not use (18 atoms): 15 s on 4 vCPUs (AMD EPYC).", "r²SCAN+rVV10 single point, 11 runs (spin-polarised): from 10 s (18 atoms, 3×3×3 k-mesh) to 67 s (36 atoms, 16 k-points, light settings) on 16 vCPUs (Intel Xeon), summing to 5.0 min.", "r²SCAN+rVV10 single point (18 atoms, 3×3×3 k-mesh, light settings): 21 s on 4 vCPUs (Intel Xeon).", "r²SCAN+rVV10 relaxation, 3 runs (spin-polarised): from 32 s (18 atoms, 48 k-points, 2 steps) to 46 s (18 atoms, 3×3×3 k-mesh, 5 steps) on 16 vCPUs (Intel Xeon), summing to 2.0 min.", "r²SCAN+rVV10 single point, 3 runs (18 atoms, 3×3×3 k-mesh, spin-polarised, light settings): 68 to 75 s each on 16 vCPUs (Intel Xeon), summing to 3.6 min.", "r²SCAN+rVV10 single point with band energies, 4 runs (18 atoms, spin-polarised): from 31 s (3×3×3 k-mesh, bands at 18 k-points) to 80 s (48 k-points, bands at 51 k-points) on 16 vCPUs (Intel Xeon), summing to 3.4 min.", "r²SCAN+rVV10+SOC single point with band energies (18 atoms, 3×3×3 k-mesh, bands at 18 k-points): 74 s on 16 vCPUs (Intel Xeon).", "Together these used 4.1 vCPU-hours."]}}